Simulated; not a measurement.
{"formula": "KMgF3", "space_group": "Pm-3m", "property": "the elastic constants, and the bulk, shear and Young's moduli", "method": {"name": "small strains, starting from the crystal as relaxed in rVV10", "program": "VASP 6.6.1", "run_in": "rVV10", "as_run": ["VASP strained the relaxed crystal, in rVV10."], "in_general": "The cell is strained slightly along each independent direction, its atoms are relaxed, and the elastic constants are read from the stresses, in the ground state's own method and magnetic order. The moduli are Hill's means for a dense polycrystal at 0 K. They say how a perfect crystal gives at first, and nothing of when it yields or breaks. Our DFT code, VASP or ABINIT gives the forces and stresses, and our own scripts fit the constants to them. Outside our DFT code they also relax the atoms, and they correct VASP's stress for its cutoff."}, "notes": ["VASP strained the relaxed crystal, in rVV10."], "values": {"bulk_modulus_in_GPa": 74, "shear_modulus_in_GPa": 47, "Young's_modulus_in_GPa": 117}, "structure": {"cell": {"a": 4.014}, "sites": [["K", "1a", 0, 0, 0], ["Mg", "1b", 0.5, 0.5, 0.5], ["F", "3c", 0, 0.5, 0.5]], "relaxed_in": "rVV10", "starting_structure": "a measured one from the Crystallography Open Database"}, "notes_on_the_results": {"notes": ["Elastic constants in GPa (atoms relaxed under strains of about 1%): C₁₁ = 139, C₁₂ = 41.8, C₄₄ = 46.0.", "A polycrystal, by Hill's mean: bulk modulus 74.3 GPa, shear modulus 47.1 GPa, Young's modulus 117 GPa, Poisson's ratio 0.24."]}, "run_times": {"this_calculation": ["The learned potential PET-OMat, finite-difference Hessian to precondition DFT's relaxation, 2 runs (5 atoms): 1 s each on 4 vCPUs (Intel Xeon).", "VASP, rVV10 relaxation in a fixed cell for the elastic constants, 2 runs (5 atoms, 7×7×7 k-mesh, 1 step): 32 to 34 s each on 16 vCPUs (Intel Xeon).", "Together these used 18 vCPU-minutes."]}}